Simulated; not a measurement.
{"material": "amorphous B₂O₃ on InGaAs₂", "family": "amorphous insulators on silicon, germanium and other cubic channels", "design": {"channel": "InGaAs2", "host": "B", "guest": null, "share": 0.4, "nitrogen": 0}, "what": "one periodic stack of amorphous B₂O₃ and InGaAs₂(001), with two interfaces", "formula": "Ga24In24As40B72O120", "method": "A stack is periodic, with two abrupt interfaces on InGaAs₂(001), and has no native oxide, interlayer, hydrogen or fixed charge. Both of the channel's faces end in Ga and In. The insulator has just enough extra anions to take the electrons of the faces' cut bonds. The channel is an unstrained, ordered cell of eight atoms, and not a random alloy. The insulator was melted and quenched between the faces by the learned potential PET-MAD, with every mass set to 25 u, under restraints that keep the channel whole, its back bonds free of anions, the anions apart and the film unpolarised. Then r²SCAN relaxed it for up to about eight steps at one k-point, with the channel's inner planes held, and lined up the two sides by the potentials at their atoms. The insulator's edges are medians over 6 cells of the glass alone, which PET-MAD quenched and r²SCAN relaxed. They are from PBE0 with 1/ε∞ of exact exchange, in one snapshot of PET-MAD's zero-point and 300 K vibrations. The channel's edges are HSE06's at r²SCAN's lattice, with the valence edge raised as spin–orbit coupling raises r²SCAN's. The code is our DFT code, but for the channel's lattice and spin–orbit shift and the glass's ε∞, which are VASP's.", "check_against_measurements": {"summary": "This method failed its check, against internal photoemission from one group on 12 channels and photoemission from seven groups on silicon. Between channels, a change in the insulator's conduction edge over the channel's valence edge was 0.68 eV off (root mean square), where 0.5 was allowed and predicting no change gives 0.70. A change of insulator was 0.69 eV off for electrons, against 0.64, and 0.87 for holes, against 0.92. Without silica, both were about twice as far off as predicting no change. Against internal photoemission, the conduction edges of insulators other than silica lay 0.5 eV too low on silicon, on average, and 0.5 eV too high on germanium. Barriers for holes were 0.7 eV too high on average, and Al₂O₃'s and HfO₂'s on silicon 0.9 to 2.3 eV too high. Nine of the alloy channels weren't compared, SiGe among them. The channel's gap, which the barrier for electrons subtracts, is unchecked, as are the density, the permittivity and the bonds.", "properties": {}}, "caveats": ["The potential feels no long-range field, and it sets where the ions near the interface end up, and so the interface's dipole. Melting eight pairs again in r²SCAN moved their mean barriers by up to 0.7 eV, and the standard errors leave that out.", "A stack has a gap if r²SCAN gives it over 0.3 eV at its one k-point. The others are averaged in, and the mean is unsound if they are the majority.", "By our own rule, a cell is partly crystallised if its cations' strongest Bragg peak is over half a perfect crystal's. Glassy ones have 0.15 to 0.4 of it, and some lie between.", "The hybrid's gaps of these glasses can miss those of real films by about 2 eV either way. Silica's is 9.9 eV against a measured 8.9 (Afanas'ev and Stesmans, 2000)."], "this_stack": {"electron_barrier_ev": 4.76, "hole_barrier_ev": 5.103, "r2scan_gap_at_one_k_point_ev": 1.54}, "mean_of_all_stacks": {"electron_barrier_ev": 5.059, "hole_barrier_ev": 4.804, "percent_with_a_gap": 100.0}, "partly_crystallised": false, "strongest_bragg_peak_of_the_cations": 0.133, "mean_atom_of_the_channel_faces": {"bonds_to_insulator_anions": 2.125, "bonds_to_insulator_cations": 0.0, "bonds_along_the_face": 0.0, "share_with_under_four_bonds": 0.062}, "largest_force_left_ev_angstrom": 0.387, "quench_ps": 13.8, "structure_from_learned_potential": {"lattice_angstrom": [[11.782, 0.0, 0.0], [0.0, 11.782, 0.0], [0.0, 0.0, 34.584]], "sites_fractional": [["Ga", 0.0212, 0.9942, 0.4319], ["In", 0.2214, 0.235, 0.4221], ["Ga", 0.9889, 0.5056, 0.4194], ["In", 0.2186, 0.7244, 0.4239], ["Ga", 0.5005, 0.0188, 0.4195], ["In", 0.8041, 0.2768, 0.4227], ["Ga", 0.5295, 0.5078, 0.4225], ["In", 0.7089, 0.7354, 0.4337], ["As", 0.1075, 0.3754, 0.379], ["As", 0.3768, 0.1344, 0.3802], ["As", 0.1115, 0.8698, 0.3809], ["As", 0.3844, 0.6171, 0.3843], ["As", 0.6328, 0.3695, 0.3829], ["As", 0.9051, 0.1212, 0.3828], ["As", 0.6079, 0.8721, 0.3848], ["As", 0.8732, 0.6418, 0.3854], ["Ga", 0.9984, 0.2461, 0.3375], ["In", 0.2477, 0.9961, 0.3398], ["Ga", 0.9952, 0.7485, 0.3397], ["In", 0.2536, 0.4998, 0.3399], ["Ga", 0.5065, 0.2544, 0.3402], ["In", 0.7512, 0.0005, 0.3434], ["Ga", 0.4943, 0.7461, 0.3416], ["In", 0.754, 0.5054, 0.3408], ["As", 0.1151, 0.125, 0.2981], ["As", 0.385, 0.375, 0.2981], ["As", 0.1151, 0.625, 0.2981], ["As", 0.385, 0.875, 0.2981], ["As", 0.6151, 0.125, 0.2981], ["As", 0.885, 0.375, 0.2981], ["As", 0.6151, 0.625, 0.2981], ["As", 0.885, 0.875, 0.2981], ["Ga", 0.0, 0.0, 0.2555], ["In", 0.25, 0.25, 0.2555], ["Ga", 0.0, 0.5, 0.2555], ["In", 0.25, 0.75, 0.2555], ["Ga", 0.5, 0.0, 0.2555], ["In", 0.75, 0.25, 0.2555], ["Ga", 0.5, 0.5, 0.2555], ["In", 0.75, 0.75, 0.2555], ["As", 0.1151, 0.375, 0.2129], ["As", 0.385, 0.125, 0.2129], ["As", 0.1151, 0.875, 0.2129], ["As", 0.385, 0.625, 0.2129], ["As", 0.6151, 0.375, 0.2129], ["As", 0.885, 0.125, 0.2129], ["As", 0.6151, 0.875, 0.2129], ["As", 0.885, 0.625, 0.2129], ["Ga", 0.0, 0.25, 0.1703], ["In", 0.25, 0.0, 0.1703], ["Ga", 0.0, 0.75, 0.1703], ["In", 0.25, 0.5, 0.1703], ["Ga", 0.5, 0.25, 0.1703], ["In", 0.75, 0.0, 0.1703], ["Ga", 0.5, 0.75, 0.1703], ["In", 0.75, 0.5, 0.1703], ["As", 0.1151, 0.125, 0.1278], ["As", 0.385, 0.375, 0.1278], ["As", 0.1151, 0.625, 0.1278], ["As", 0.385, 0.875, 0.1278], ["As", 0.6151, 0.125, 0.1278], ["As", 0.885, 0.375, 0.1278], ["As", 0.6151, 0.625, 0.1278], ["As", 0.885, 0.875, 0.1278], ["Ga", 0.0062, 0.9923, 0.0873], ["In", 0.2539, 0.247, 0.0864], ["Ga", 0.0083, 0.492, 0.0872], ["In", 0.258, 0.7443, 0.0824], ["Ga", 0.499, 0.0004, 0.0856], ["In", 0.7491, 0.2491, 0.0865], ["Ga", 0.5005, 0.5053, 0.0839], ["In", 0.7572, 0.7398, 0.0843], ["As", 0.1307, 0.3802, 0.0437], ["As", 0.3788, 0.1189, 0.043], ["As", 0.1146, 0.8716, 0.0432], ["As", 0.3854, 0.6172, 0.0369], ["As", 0.6279, 0.3849, 0.0452], ["As", 0.8841, 0.1118, 0.047], ["As", 0.6118, 0.8652, 0.0446], ["As", 0.8951, 0.6058, 0.0439], ["Ga", 0.0102, 0.2421, 0.0142], ["In", 0.2293, 0.0057, 0.9988], ["Ga", 0.0291, 0.7128, 0.0043], ["In", 0.2393, 0.5073, 0.989], ["Ga", 0.4963, 0.2626, 0.0118], ["In", 0.7533, 0.9794, 0.005], ["Ga", 0.5089, 0.7436, 0.997], ["In", 0.7863, 0.4698, 0.9972], ["O", 0.7661, 0.0005, 0.8271], ["O", 0.5541, 0.2939, 0.6572], ["O", 0.2504, 0.5027, 0.8758], ["O", 0.9205, 0.0545, 0.4678], ["O", 0.1216, 0.5817, 0.5411], ["B", 0.205, 0.9912, 0.6089], ["O", 0.5356, 0.1618, 0.5823], ["O", 0.8109, 0.9045, 0.943], ["O", 0.578, 0.3455, 0.8288], ["O", 0.6055, 0.9104, 0.68], ["B", 0.3326, 0.648, 0.7851], ["O", 0.8299, 0.5349, 0.7983], ["O", 0.9256, 0.777, 0.9722], ["B", 0.6231, 0.0955, 0.5971], ["B", 0.3615, 0.676, 0.5445], ["B", 0.3198, 0.2287, 0.5117], ["B", 0.3227, 0.3415, 0.7729], ["O", 0.4755, 0.6556, 0.5469], ["B", 0.7638, 0.7403, 0.5174], ["B", 0.805, 0.748, 0.8739], ["O", 0.4457, 0.3036, 0.9169], ["O", 0.315, 0.2903, 0.4787], ["B", 0.3315, 0.5564, 0.8546], ["B", 0.4897, 0.5641, 0.9036], ["O", 0.6671, 0.2446, 0.927], ["B", 0.3893, 0.7756, 0.4853], ["B", 0.9838, 0.2463, 0.5467], ["O", 0.7227, 0.2592, 0.8627], ["B", 0.8433, 0.0999, 0.4902], ["B", 0.0557, 0.4861, 0.6103], ["B", 0.1765, 0.224, 0.8011], ["O", 0.8901, 0.0918, 0.6736], ["B", 0.3027, 0.8842, 0.6618], ["O", 0.3174, 0.7365, 0.5143], ["O", 0.3601, 0.1612, 0.6959], ["O", 0.7176, 0.5074, 0.9459], ["B", 0.8335, 0.0606, 0.8519], ["O", 0.632, 0.5898, 0.447], ["B", 0.45, 0.6168, 0.7254], ["O", 0.6927, 0.4042, 0.6884], ["O", 0.3758, 0.8076, 0.6464], ["O", 0.7292, 0.2101, 0.6705], ["B", 0.3135, 0.2388, 0.6692], ["O", 0.3587, 0.3202, 0.6469], ["B", 0.6541, 0.1283, 0.4673], ["O", 0.3587, 0.3875, 0.7386], ["B", 0.9819, 0.2218, 0.834], ["B", 0.4374, 0.7227, 0.6632], ["O", 0.4887, 0.5155, 0.7108], ["O", 0.5785, 0.1262, 0.8799], ["O", 0.9552, 0.8058, 0.5952], ["O", 0.3985, 0.238, 0.5396], ["B", 0.6207, 0.8889, 0.7175], ["B", 0.793, 0.4363, 0.7052], ["O", 0.7228, 0.0659, 0.951], ["O", 0.9807, 0.941, 0.645], ["O", 0.439, 0.5775, 0.8684], ["B", 0.659, 0.166, 0.9552], ["B", 0.6903, 0.3175, 0.8304], ["B", 0.8453, 0.1981, 0.6707], ["B", 0.3624, 0.4026, 0.4702], ["O", 0.265, 0.3048, 0.8864], ["B", 0.1878, 0.593, 0.574], ["O", 0.1489, 0.0871, 0.8732], ["B", 0.8147, 0.1335, 0.5607], ["O", 0.5078, 0.6628, 0.6399], ["O", 0.7318, 0.1151, 0.5868], ["B", 0.0227, 0.5172, 0.5427], ["O", 0.4473, 0.8415, 0.9628], ["O", 0.964, 0.4929, 0.5102], ["O", 0.7875, 0.7856, 0.4828], ["O", 0.0632, 0.2143, 0.8065], ["O", 0.8229, 0.0469, 0.8915], ["B", 0.8449, 0.5678, 0.8358], ["O", 0.1104, 0.0004, 0.515], ["O", 0.0972, 0.1381, 0.9823], ["B", 0.4112, 0.934, 0.9432], ["O", 0.7777, 0.9432, 0.6459], ["O", 0.1497, 0.5548, 0.6089], ["O", 0.599, 0.0898, 0.4992], ["B", 0.1051, 0.9969, 0.8931], ["O", 0.2239, 0.0856, 0.5853], ["O", 0.6034, 0.1685, 0.9884], ["O", 0.4342, 0.0121, 0.4677], ["O", 0.4429, 0.5005, 0.9338], ["B", 0.9864, 0.3911, 0.4889], ["O", 0.4137, 0.3629, 0.9818], ["B", 0.2196, 0.066, 0.8422], ["O", 0.0105, 0.8352, 0.5303], ["O", 0.9134, 0.1292, 0.8378], ["B", 0.4791, 0.0814, 0.8955], ["O", 0.7408, 0.8436, 0.8686], ["B", 0.2451, 0.1296, 0.6974], ["O", 0.258, 0.8696, 0.6977], ["B", 0.8006, 0.4347, 0.7816], ["O", 0.5875, 0.6193, 0.9113], ["O", 0.761, 0.1796, 0.4743], ["B", 0.1876, 0.8033, 0.78], ["B", 0.0493, 0.1199, 0.9465], ["O", 0.5481, 0.3951, 0.7628], ["B", 0.936, 0.3021, 0.9415], ["O", 0.2754, 0.9776, 0.6393], ["O", 0.2861, 0.4899, 0.4696], ["O", 0.8424, 0.7327, 0.5469], ["O", 0.6285, 0.6606, 0.9784], ["O", 0.506, 0.7766, 0.4925], ["B", 0.1615, 0.8775, 0.8426], ["O", 0.9818, 0.1999, 0.9299], ["B", 0.8795, 0.9916, 0.6549], ["O", 0.0328, 0.4297, 0.6428], ["O", 0.4337, 0.7089, 0.7028], ["O", 0.7637, 0.3765, 0.6022], ["O", 0.621, 0.119, 0.4306], ["B", 0.6451, 0.5957, 0.946], ["B", 0.4668, 0.4305, 0.737], ["O", 0.1174, 0.5744, 0.4466], ["O", 0.8798, 0.4993, 0.8648], ["O", 0.0995, 0.8913, 0.8763], ["B", 0.4912, 0.042, 0.4994], ["O", 0.1114, 0.3921, 0.4781], ["O", 0.3956, 0.3392, 0.8041], ["B", 0.4601, 0.1439, 0.5543], ["B", 0.8704, 0.7996, 0.9401], ["O", 0.0597, 0.8723, 0.4646], ["B", 0.6621, 0.3052, 0.6709], ["O", 0.6603, 0.6973, 0.5289], ["B", 0.6391, 0.8649, 0.7686], ["B", 0.6513, 0.2112, 0.8892], ["B", 0.5443, 0.5605, 0.6281], ["O", 0.1502, 0.0974, 0.4546], ["B", 0.5495, 0.7099, 0.522], ["O", 0.5764, 0.9484, 0.7495], ["O", 0.4866, 0.9836, 0.9159], ["O", 0.4791, 0.4656, 0.6283], ["O", 0.9704, 0.321, 0.8536], ["B", 0.1732, 0.1511, 0.5597], ["O", 0.3468, 0.8066, 0.4513], ["O", 0.1927, 0.0514, 0.7194], ["O", 0.094, 0.2299, 0.5622], ["B", 0.4677, 0.3611, 0.6446], ["O", 0.9216, 0.2838, 0.6693], ["O", 0.215, 0.3041, 0.7758], ["B", 0.6637, 0.9591, 0.65], ["B", 0.9191, 0.3973, 0.877], ["O", 0.4417, 0.0419, 0.5357], ["O", 0.8232, 0.0696, 0.5276], ["O", 0.063, 0.0152, 0.9296], ["O", 0.859, 0.7314, 0.9087], ["O", 0.3025, 0.5991, 0.8192], ["O", 0.2946, 0.6343, 0.573], ["B", 0.2038, 0.9371, 0.7241], ["O", 0.9637, 0.2878, 0.5111], ["O", 0.902, 0.2034, 0.5703], ["B", 0.4342, 0.3884, 0.944], ["O", 0.8191, 0.6782, 0.8433], ["B", 0.361, 0.2494, 0.8962], ["O", 0.9201, 0.3943, 0.4515], ["O", 0.1562, 0.8914, 0.7568], ["B", 0.9409, 0.3965, 0.6634], ["B", 0.9361, 0.7917, 0.5563], ["O", 0.7692, 0.3425, 0.8035], ["O", 0.209, 0.4217, 0.9384], ["O", 0.3791, 0.1372, 0.8876], ["B", 0.712, 0.465, 0.6071], ["O", 0.1987, 0.2076, 0.6714], ["O", 0.246, 0.955, 0.8339], ["O", 0.9122, 0.3845, 0.9163], ["O", 0.8102, 0.4238, 0.7432], ["O", 0.9911, 0.4706, 0.5774], ["O", 0.1243, 0.9144, 0.5988], ["O", 0.6816, 0.8035, 0.737], ["O", 0.146, 0.6489, 0.9817], ["O", 0.9097, 0.3216, 0.9801], ["O", 0.2277, 0.1517, 0.5182], ["B", 0.0193, 0.8857, 0.6131], ["B", 0.1686, 0.4862, 0.4669], ["B", 0.055, 0.8988, 0.5024], ["O", 0.5971, 0.0155, 0.6239], ["O", 0.4675, 0.4079, 0.4588], ["B", 0.785, 0.0024, 0.924], ["B", 0.2412, 0.4135, 0.9015], ["O", 0.2656, 0.7273, 0.7676], ["O", 0.8784, 0.4772, 0.6821], ["O", 0.6547, 0.5581, 0.6135], ["O", 0.654, 0.8453, 0.8066], ["B", 0.1608, 0.0782, 0.4928], ["O", 0.1401, 0.7944, 0.8168], ["B", 0.5082, 0.3602, 0.7981], ["O", 0.2509, 0.1487, 0.8171], ["O", 0.3089, 0.9848, 0.9481], ["O", 0.4267, 0.6142, 0.7648], ["B", 0.7188, 0.8959, 0.8339]]}, "structure_after_r2scan": {"lattice_angstrom": [[11.782, 0.0, 0.0], [0.0, 11.782, 0.0], [0.0, 0.0, 34.584]], "sites_fractional": [["Ga", 0.035, 0.9698, 0.4315], ["In", 0.2015, 0.2379, 0.4239], ["Ga", 0.9848, 0.4985, 0.4179], ["In", 0.2105, 0.7254, 0.4322], ["Ga", 0.494, 0.0251, 0.4188], ["In", 0.7936, 0.2601, 0.422], ["Ga", 0.5236, 0.5053, 0.4218], ["In", 0.6996, 0.7335, 0.4336], ["As", 0.1049, 0.3766, 0.3762], ["As", 0.3689, 0.1445, 0.3819], ["As", 0.1198, 0.8588, 0.3798], ["As", 0.3795, 0.623, 0.3868], ["As", 0.6304, 0.3666, 0.3831], ["As", 0.91, 0.1139, 0.3833], ["As", 0.603, 0.8749, 0.385], ["As", 0.8701, 0.6418, 0.3865], ["Ga", 0.9941, 0.2431, 0.3373], ["In", 0.2507, 0.9998, 0.3404], ["Ga", 0.9922, 0.745, 0.3397], ["In", 0.2571, 0.5037, 0.3404], ["Ga", 0.5042, 0.2541, 0.3403], ["In", 0.7512, 0.9997, 0.3439], ["Ga", 0.4922, 0.745, 0.3422], ["In", 0.7527, 0.5038, 0.3412], ["As", 0.1151, 0.125, 0.2981], ["As", 0.385, 0.375, 0.2981], ["As", 0.1151, 0.625, 0.2981], ["As", 0.385, 0.875, 0.2981], ["As", 0.6151, 0.125, 0.2981], ["As", 0.885, 0.375, 0.2981], ["As", 0.6151, 0.625, 0.2981], ["As", 0.885, 0.875, 0.2981], ["Ga", 0.0, 0.0, 0.2555], ["In", 0.25, 0.25, 0.2555], ["Ga", 0.0, 0.5, 0.2555], ["In", 0.25, 0.75, 0.2555], ["Ga", 0.5, 0.0, 0.2555], ["In", 0.75, 0.25, 0.2555], ["Ga", 0.5, 0.5, 0.2555], ["In", 0.75, 0.75, 0.2555], ["As", 0.1151, 0.375, 0.2129], ["As", 0.385, 0.125, 0.2129], ["As", 0.1151, 0.875, 0.2129], ["As", 0.385, 0.625, 0.2129], ["As", 0.6151, 0.375, 0.2129], ["As", 0.885, 0.125, 0.2129], ["As", 0.6151, 0.875, 0.2129], ["As", 0.885, 0.625, 0.2129], ["Ga", 0.0, 0.25, 0.1703], ["In", 0.25, 0.0, 0.1703], ["Ga", 0.0, 0.75, 0.1703], ["In", 0.25, 0.5, 0.1703], ["Ga", 0.5, 0.25, 0.1703], ["In", 0.75, 0.0, 0.1703], ["Ga", 0.5, 0.75, 0.1703], ["In", 0.75, 0.5, 0.1703], ["As", 0.1151, 0.125, 0.1278], ["As", 0.385, 0.375, 0.1278], ["As", 0.1151, 0.625, 0.1278], ["As", 0.385, 0.875, 0.1278], ["As", 0.6151, 0.125, 0.1278], ["As", 0.885, 0.375, 0.1278], ["As", 0.6151, 0.625, 0.1278], ["As", 0.885, 0.875, 0.1278], ["Ga", 0.0029, 0.9964, 0.0874], ["In", 0.2526, 0.2512, 0.0857], ["Ga", 0.0005, 0.5, 0.0875], ["In", 0.2529, 0.7485, 0.0825], ["Ga", 0.4951, 0.0053, 0.0853], ["In", 0.7477, 0.2511, 0.0875], ["Ga", 0.4945, 0.5069, 0.0832], ["In", 0.7486, 0.7481, 0.0849], ["As", 0.129, 0.395, 0.0455], ["As", 0.3805, 0.1268, 0.0412], ["As", 0.1107, 0.8793, 0.0427], ["As", 0.3739, 0.6211, 0.035], ["As", 0.6272, 0.3867, 0.0469], ["As", 0.8827, 0.1185, 0.0469], ["As", 0.6073, 0.874, 0.0437], ["As", 0.882, 0.6137, 0.0451], ["Ga", 0.0034, 0.2608, 0.0181], ["In", 0.2211, 0.0224, 0.9997], ["Ga", 0.0006, 0.7356, 0.0059], ["In", 0.2058, 0.5329, 0.9884], ["Ga", 0.509, 0.2625, 0.0094], ["In", 0.7558, 0.9857, 0.0051], ["Ga", 0.4975, 0.7553, 0.9978], ["In", 0.7672, 0.4856, 0.9975], ["O", 0.7686, 0.0181, 0.8266], ["O", 0.5197, 0.303, 0.659], ["O", 0.2254, 0.5098, 0.8769], ["O", 0.9242, 0.9954, 0.4675], ["O", 0.1282, 0.5275, 0.5378], ["B", 0.1921, 0.0179, 0.6122], ["O", 0.5323, 0.1518, 0.5829], ["O", 0.8731, 0.9387, 0.9312], ["O", 0.5456, 0.3546, 0.8328], ["O", 0.5987, 0.9067, 0.6847], ["B", 0.2866, 0.6813, 0.7906], ["O", 0.7407, 0.5595, 0.8076], ["O", 0.8761, 0.8133, 0.9821], ["B", 0.6178, 0.0841, 0.5978], ["B", 0.367, 0.6322, 0.5431], ["B", 0.3141, 0.2249, 0.5131], ["B", 0.3031, 0.3763, 0.7702], ["O", 0.4821, 0.6175, 0.5451], ["B", 0.7609, 0.7378, 0.518], ["B", 0.7733, 0.7711, 0.8825], ["O", 0.4111, 0.2649, 0.9283], ["O", 0.3134, 0.2841, 0.4797], ["B", 0.2973, 0.5783, 0.8571], ["B", 0.4626, 0.5617, 0.9013], ["O", 0.6443, 0.2236, 0.9205], ["B", 0.392, 0.7579, 0.4896], ["B", 0.9609, 0.2251, 0.5393], ["O", 0.6938, 0.2451, 0.8553], ["B", 0.8512, 0.0515, 0.4891], ["B", 0.0273, 0.5101, 0.6096], ["B", 0.1425, 0.2754, 0.7967], ["O", 0.8791, 0.1332, 0.6632], ["B", 0.2657, 0.9193, 0.6689], ["O", 0.3203, 0.7024, 0.5159], ["O", 0.2968, 0.186, 0.7059], ["O", 0.6854, 0.5056, 0.9468], ["B", 0.8346, 0.0918, 0.8474], ["O", 0.6223, 0.5889, 0.4478], ["B", 0.4231, 0.6636, 0.7345], ["O", 0.6512, 0.3998, 0.6979], ["O", 0.3396, 0.8436, 0.6535], ["O", 0.7064, 0.2349, 0.6618], ["B", 0.264, 0.2562, 0.6748], ["O", 0.3213, 0.3273, 0.652], ["B", 0.6618, 0.0992, 0.4674], ["O", 0.3525, 0.4262, 0.7383], ["B", 0.9551, 0.2637, 0.8333], ["B", 0.3947, 0.7559, 0.6714], ["O", 0.4819, 0.5712, 0.7209], ["O", 0.5495, 0.1146, 0.8722], ["O", 0.9377, 0.8486, 0.5923], ["O", 0.393, 0.2292, 0.5408], ["B", 0.6111, 0.8964, 0.7229], ["B", 0.7453, 0.4586, 0.7099], ["O", 0.7249, 0.0537, 0.9456], ["O", 0.9706, 0.9702, 0.6452], ["O", 0.4057, 0.6027, 0.8695], ["B", 0.6551, 0.1513, 0.9505], ["B", 0.6571, 0.3217, 0.8289], ["B", 0.8232, 0.2339, 0.662], ["B", 0.36, 0.3946, 0.4691], ["O", 0.2575, 0.3144, 0.8867], ["B", 0.1886, 0.5536, 0.571], ["O", 0.1161, 0.1258, 0.8679], ["B", 0.8019, 0.1096, 0.5552], ["O", 0.4496, 0.6834, 0.6477], ["O", 0.7219, 0.0806, 0.5815], ["B", 0.0156, 0.4918, 0.5408], ["O", 0.4286, 0.8503, 0.9642], ["O", 0.9582, 0.4593, 0.5091], ["O", 0.7782, 0.7826, 0.4829], ["O", 0.0368, 0.3023, 0.8086], ["O", 0.8324, 0.0899, 0.8874], ["B", 0.7787, 0.584, 0.8438], ["O", 0.1176, 0.9883, 0.5157], ["O", 0.0984, 0.1665, 0.9857], ["B", 0.3929, 0.9396, 0.9428], ["O", 0.7717, 0.9615, 0.6572], ["O", 0.1371, 0.5496, 0.6064], ["O", 0.6083, 0.0499, 0.4981], ["B", 0.089, 0.0378, 0.8922], ["O", 0.2216, 0.1034, 0.5864], ["O", 0.615, 0.1618, 0.9863], ["O", 0.4282, 0.0148, 0.4672], ["O", 0.4278, 0.4614, 0.9173], ["B", 0.9852, 0.3689, 0.4833], ["O", 0.4543, 0.3825, 0.9807], ["B", 0.1741, 0.1008, 0.8344], ["O", 0.0222, 0.8157, 0.5297], ["O", 0.9068, 0.1593, 0.8274], ["B", 0.4516, 0.0744, 0.8903], ["O", 0.7326, 0.879, 0.8744], ["B", 0.182, 0.1542, 0.7018], ["O", 0.2146, 0.9013, 0.7034], ["B", 0.7392, 0.4648, 0.785], ["O", 0.5486, 0.6237, 0.9161], ["O", 0.7749, 0.134, 0.4728], ["B", 0.1328, 0.8266, 0.7819], ["B", 0.0546, 0.158, 0.9491], ["O", 0.5275, 0.4439, 0.7721], ["B", 0.9312, 0.334, 0.9463], ["O", 0.2441, 0.0145, 0.6467], ["O", 0.2826, 0.4816, 0.4678], ["O", 0.8392, 0.7475, 0.5474], ["O", 0.6136, 0.6656, 0.98], ["O", 0.5069, 0.7661, 0.4989], ["B", 0.121, 0.9113, 0.8416], ["O", 0.9883, 0.2402, 0.9331], ["B", 0.8697, 0.0217, 0.6549], ["O", 0.9815, 0.4984, 0.6448], ["O", 0.3936, 0.7503, 0.7109], ["O", 0.7215, 0.4176, 0.6032], ["O", 0.6183, 0.1199, 0.4324], ["B", 0.6165, 0.5968, 0.9481], ["B", 0.456, 0.4788, 0.7432], ["O", 0.1109, 0.5683, 0.4478], ["O", 0.8192, 0.5066, 0.869], ["O", 0.0771, 0.9297, 0.8779], ["B", 0.4919, 0.0284, 0.4987], ["O", 0.11, 0.3769, 0.471], ["O", 0.3661, 0.3658, 0.8037], ["B", 0.4572, 0.1362, 0.5545], ["B", 0.8561, 0.8292, 0.9439], ["O", 0.0976, 0.85, 0.4664], ["B", 0.6288, 0.3159, 0.6717], ["O", 0.6654, 0.6796, 0.5305], ["B", 0.6296, 0.8812, 0.7745], ["B", 0.6259, 0.1942, 0.8825], ["B", 0.4946, 0.5816, 0.6399], ["O", 0.1457, 0.0897, 0.4555], ["B", 0.5538, 0.6874, 0.5239], ["O", 0.635, 0.9785, 0.7511], ["O", 0.4629, 0.9802, 0.9124], ["O", 0.4354, 0.484, 0.6435], ["O", 0.9201, 0.3332, 0.8617], ["B", 0.157, 0.1476, 0.5587], ["O", 0.3513, 0.7968, 0.4566], ["O", 0.1228, 0.0747, 0.7211], ["O", 0.0542, 0.1917, 0.5622], ["B", 0.4292, 0.3718, 0.6522], ["O", 0.8917, 0.326, 0.6607], ["O", 0.1929, 0.3456, 0.7698], ["B", 0.6568, 0.9667, 0.6567], ["B", 0.8792, 0.4185, 0.8832], ["O", 0.4423, 0.036, 0.535], ["O", 0.8384, 0.0315, 0.528], ["O", 0.0723, 0.0581, 0.9304], ["O", 0.8164, 0.7488, 0.9187], ["O", 0.2569, 0.6329, 0.8246], ["O", 0.3012, 0.577, 0.5693], ["B", 0.144, 0.9618, 0.727], ["O", 0.9746, 0.2583, 0.5024], ["O", 0.8584, 0.2101, 0.5574], ["B", 0.4328, 0.3721, 0.9428], ["O", 0.7727, 0.6961, 0.8533], ["B", 0.3377, 0.24, 0.8985], ["O", 0.9159, 0.3801, 0.4476], ["O", 0.0922, 0.9086, 0.7574], ["B", 0.8941, 0.4414, 0.6617], ["B", 0.9337, 0.807, 0.5552], ["O", 0.7283, 0.3581, 0.8007], ["O", 0.207, 0.4283, 0.941], ["O", 0.3526, 0.1337, 0.8826], ["B", 0.6649, 0.5001, 0.6121], ["O", 0.1481, 0.2291, 0.6727], ["O", 0.1965, 0.989, 0.8261], ["O", 0.8955, 0.4176, 0.9226], ["O", 0.7648, 0.481, 0.7474], ["O", 0.9668, 0.4848, 0.5767], ["O", 0.1161, 0.9382, 0.6001], ["O", 0.6021, 0.7993, 0.7465], ["O", 0.0978, 0.6607, 0.976], ["O", 0.9032, 0.3446, 0.9848], ["O", 0.2127, 0.1567, 0.5192], ["B", 0.0076, 0.9171, 0.6126], ["B", 0.1656, 0.4773, 0.4649], ["B", 0.0751, 0.8806, 0.5035], ["O", 0.5925, 0.02, 0.6295], ["O", 0.4646, 0.4003, 0.4573], ["B", 0.8075, 0.023, 0.9176], ["B", 0.2334, 0.4212, 0.9031], ["O", 0.216, 0.7542, 0.771], ["O", 0.8209, 0.5026, 0.6839], ["O", 0.6039, 0.5848, 0.6246], ["O", 0.6454, 0.8656, 0.8125], ["B", 0.1573, 0.0722, 0.4935], ["O", 0.0896, 0.823, 0.8193], ["B", 0.4794, 0.3888, 0.8029], ["O", 0.2003, 0.1805, 0.8077], ["O", 0.2946, 0.9967, 0.9483], ["O", 0.3864, 0.6532, 0.7724], ["B", 0.7139, 0.922, 0.8378]]}, "definitions": "The barrier for holes is the channel's valence edge less the insulator's, and that for electrons is the insulator's conduction edge less the channel's. By our own rule, the glass's valence edge passes over one filled level for every 20 anions, which in oxides usually puts it 0.2 to 0.7 eV under the highest, and with nitrogen can put it further. Its conduction edge passes over up to as many empty levels that are spread over fewer than ten atoms.", "run_times": ["r²SCAN and HSE06 on the channel's crystal in our DFT code (8 atoms): 279 s on 16 vCPUs (AMD EPYC).", "melt, quench and vibrations of the glass with PET-MAD, 6 runs (130 atoms): 1,594 to 1,760 s each on 4 vCPUs (Intel Xeon).", "r²SCAN relaxation of the glass in our DFT code, 6 runs (130 atoms): 505 to 1,236 s each on 16 vCPUs (AMD EPYC, Intel Xeon).", "levels of the glass in our DFT code, once with HSE06 and twice with dielectric-dependent PBE0, 6 runs (130 atoms): 222 to 370 s each on 16 vCPUs (AMD EPYC, Intel Xeon).", "melt and quench of the insulator on the channel with PET-MAD, 10 runs (280 atoms): 721 to 2,027 s each on 16 vCPUs (AMD EPYC, Intel Xeon).", "r²SCAN relaxation of the stack in our DFT code, 10 runs (280 atoms): 276 to 573 s each on 16 vCPUs (AMD EPYC, Intel Xeon)."]}